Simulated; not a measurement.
{"formula": "La3Ir2PtZn3", "space_group": "P-62m", "property": "relaxed structure and formation energy", "method": {"name": "r²SCAN", "program": "our DFT code", "known_error": "On alloys and other crystals with few anions or none in our tests, it missed measured formation enthalpies by 0.05 eV per atom and volumes by 1.5% on average. Its competing phases and elements may have used any of our builds. Put on one zero, their energies agreed within 0.13 meV per atom in nine of ten, but about one magnetic run in fifty ended in another state."}, "notes": ["A learned potential took the relaxation's first steps, and DFT finished it. No distortion of lower symmetry was looked for, except any that an order of spins or orbitals brings, so the crystal may be unstable against one.", "The values with spin–orbit coupling rest on a further run, with no atom moved. All the others leave it out. In our tests on six compounds, our DFT code and VASP differed by 0.01 eV per atom on average in the coupling's effect on the formation energy.", "The hull is built from a list of measured and predicted phases of these elements, in the same method. Most of those were relaxed by a learned potential and then loosely by DFT, which in a few left the potential's cell as it was.", "In our tests the cohesive energies of 22 transition metals missed by 0.4 eV per atom on average, and a compound carries its elements' errors in proportion.", "The states at the Fermi level are averaged over about 0.1 eV.", "The formation energy is relative to double hcp La, fcc Ir, fcc Pt and hcp Zn.", "Our list of phases has no other structure of this formula, so none was compared."], "structure": {"cell": {"a": 7.366, "c": 4.035}, "sites": [["La", "3f", 0.4201, 0, 0], ["Ir", "2d", "1/3", "2/3", 0.5], ["Pt", "1a", 0, 0, 0], ["Zn", "3g", 0.766, 0, 0.5]], "relaxed_in": "r²SCAN", "before_relaxation": {"source": "a calculated one from the Open Quantum Materials Database", "space_group": "P-62m", "cell": {"a": 7.399, "c": 4.049}, "sites": [["La", "3f", 0.4178, 0, 0], ["Ir", "2d", "1/3", "2/3", 0.5], ["Pt", "1a", 0, 0, 0], ["Zn", "3g", 0.7609, 0, 0.5]]}}, "values": {"formation_energy_eV_per_atom": -0.768, "energy_above_hull_meV_per_atom": 10, "cohesive_energy_eV_per_atom": 4.78, "band_gap_eV": 0.0, "states_at_fermi_level_per_eV_per_atom": 0.52, "unenhanced_sommerfeld_coefficient_mJ_per_K2_per_mol_of_atoms": 1.24, "density_g_per_cm3": 10.44, "volume_Å3_per_atom": 21.07, "magnetic_order": "none", "formation_energy_with_spin_orbit_eV_per_atom": -0.743, "band_gap_with_spin_orbit_eV": 0.0, "states_at_fermi_level_with_spin_orbit_per_eV_per_atom": 0.54, "dimensions_of_bonding": 3, "is_polar": false, "nearest_neighbours_Å": {"Pt–Zn": 2.65, "Ir–Zn": 2.89, "La–Ir": 2.99}, "neighbours": {"La": "4 Ir at 2.99 Å, 1 Pt at 3.09 Å, 6 Zn (2 at 3.25 and 4 at 3.36 Å) and 4 La at 3.82 Å", "Ir": "3 Zn at 2.89 Å and 6 La at 2.99 Å", "Pt": "6 Zn at 2.65 Å and 3 La at 3.09 Å", "Zn": "2 Pt at 2.65 Å, 2 Ir at 2.89 Å, 2 Zn at 2.99 Å and 6 La (2 at 3.25 and 4 at 3.36 Å)"}, "lowest_mixture_of_other_formulas": [{"formula": "LaIrZn", "space_group": "Pnma", "share_of_atoms": 0.667, "formation_energy_eV_per_atom": -0.681, "structure_is_by_analogy": true}, {"formula": "LaPtZn", "space_group": "Pnma", "share_of_atoms": 0.333, "formation_energy_eV_per_atom": -0.972, "structure_is_by_analogy": true}], "energy_above_that_mixture_meV_per_atom": 10}, "notes_on_the_results": {"notes": ["No lower state came from starting with parallel or opposed spins."]}, "run_times": {"relaxation_and_ground_state": ["The learned potential PET-MAD, first guess at the structure, which DFT may not use (9 atoms): 9 s on 4 vCPUs (AMD EPYC).", "Our DFT code, r²SCAN single point, 11 runs: from 11 s (9 atoms, 225 k-points, light settings) to 48 s (18 atoms, 5×5×5 k-mesh, spin-polarised, light settings) on 4 vCPUs (AMD EPYC), summing to 4.3 min.", "Our DFT code, r²SCAN single point, 3 runs (18 atoms, spin-polarised, light settings): from 26 s to 32 s (both of those: 180 k-points) on 16 vCPUs (AMD EPYC), summing to 86 s.", "Our DFT code, r²SCAN relaxation (9 atoms, 225 k-points, 5 steps): 19 s on 4 vCPUs (AMD EPYC).", "Our DFT code, r²SCAN single point with band energies (9 atoms, 270 k-points, bands at 120 k-points): 15 s on 16 vCPUs (AMD EPYC).", "Our DFT code, r²SCAN single point with density of states (9 atoms, 112 k-points, 896-point k-mesh for the density of states): 24 s on 4 vCPUs (AMD EPYC).", "Our DFT code, r²SCAN+SOC single point with density of states (9 atoms, 112 k-points, 896-point k-mesh for the density of states): 34 s on 16 vCPUs (AMD EPYC).", "Together these used 57 vCPU-minutes."]}}